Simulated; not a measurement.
{"formula": "AlN", "space_group": "F-43m", "property": "Raman spectrum", "method": {"name": "harmonic modes at Γ, from force constants, Born charges and Raman tensors by perturbation theory in r²SCAN, with Placzek's formula for a powder's areas at 532 nm and 300 K, off resonance", "program": "The DFT code for the Raman tensors for the vibrations, the Born charges and the permittivity for the crystal's structure, with our own scripts for the modes, their symmetries and their areas", "known_error": "In our tests on 40 insulators, half of 110 measured Raman lines were met within 1.4%, and nine in ten within 7%; the line of largest area was the one that is measured strongest in 8 of 10 crystals (whose spectra we took from memory), and no efficiency was set against a measured one."}, "notes": ["The remaining notes are on the crystal's structure and ground state.", "The gap in r²SCAN is typically 20 to 30% too narrow, by our tests."], "caution": "The crystal's structure or ground state is in some doubt; see the notes after the results.", "structure": {"cell": {"a": 4.37}, "sites": [["Al", "4a", 0, 0, 0], ["N", "4c", 0.25, 0.25, 0.25]], "relaxed_in": "r²SCAN", "starting_structure": "a calculated one from the Materials Cloud three-dimensional crystals database, as copied in the data set Massive Atomic Diversity"}, "values": {"lines_allowed_by_symmetry": 1, "strongest_line_cm-1": 664, "strongest_line_percent_of_area": 100, "strongest_line_efficiency_1e-9_per_cm_per_sr": 45, "total_efficiency_1e-9_per_cm_per_sr": 45, "lines": [{"frequency_cm-1": 664, "symmetry": "T2", "area_percent_of_strongest": 100, "kinetic_energy_and_motion": "N 66%, Al 34%"}], "optical_modes_by_where_symmetry_allows_them": {"Raman and infrared": "T2"}, "mean_electronic_permittivity": 4.26}, "measured": ["Measured: electronic permittivity 4.2 (zinc blende)."], "ground_state": {"method": "r²SCAN", "program": "dft", "energy_above_hull_meV_per_atom": 24, "magnetic_order": "none"}, "notes_on_the_results": {"notes": ["Polar modes are given at their transverse frequencies, with only the Raman area that is scattered within about 15 cm⁻¹ of those. Their longitudinal and oblique waves scatter at other frequencies, up to 911 cm⁻¹, and are left out of the lines, the total and the shares.", "A separate calculation of its harmonic spectrum, by frozen waves, found no imaginary mode at its own wavevectors.", "The structure was relaxed with older ones. The vibrations, the Born charges and the permittivity have the older ones too.", "The remaining notes are on the crystal's structure and ground state.", "The crystal lies 24 meV per atom above another structure of this formula, a measured one (COD 9008860) in space group P6_3mc."]}, "run_times": {"this_property": ["r²SCAN DFPT Γ-point phonons, permittivity and Born charges with their ground state (2 atoms, 432 k-points, further k-points of its own for the field's response): 6 s on 4 vCPUs (Intel Xeon).", "r²SCAN DFPT Raman tensors and χ⁽²⁾ with their ground state (2 atoms, 5×5×5 k-mesh, further k-points of its own for the field's response): 7 s on 16 vCPUs (Intel Xeon).", "Together these used 2.3 vCPU-minutes."]}}